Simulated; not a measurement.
{"formula": "YMg11Pd", "space_group": "C2/m", "property": "plasma frequency and Fermi velocity", "method": {"name": "r²SCAN", "program": "The DFT code and BoltzTraP2 26.3.1", "known_error": "In our tests on 28 metals, its plasma frequencies missed the measured ones by 13% in the median and were mostly too high, most of all in the magnets Fe and FeSn, at 1.7 and 2.6 times the measured."}, "notes": ["BoltzTraP2 interpolated the bands from 4599 irreducible k-points. The sums over the Fermi surface are at 300 K, without spin–orbit coupling. The plasma frequency is Drude's, unscreened. All electrons are taken to have one mean free path λ, which isn't calculated. Correlations that make electrons heavier are left out."], "structure": {"cell": {"a": 5.682, "b": 14.29, "c": 7.597, "beta": 110.87}, "sites": [["Y", "2a", 0, 0, 0], ["Mg", "2c", 0, 0, 0.5], ["Mg", "4e", 0.25, 0.25, 0], ["Mg", "8j", 0.0961, 0.3978, 0.2181], ["Mg", "8j", 0.1903, 0.1683, 0.359], ["Pd", "2d", 0, 0.5, 0.5]], "relaxed_in": "r²SCAN", "starting_structure": "a calculated one from the Alexandria database"}, "values": {"plasma_frequency_eV": 4.53, "rms_fermi_velocity_1e5_m_per_s": 5.9, "resistivity_times_mean_free_path_1e-16_ohm_m2": 15.5, "lowest_plasma_frequency_eV": 4.41, "highest_plasma_frequency_eV": 4.77, "resistivity_times_mean_free_path_along_best_axis_1e-16_ohm_m2": 15.0, "resistivity_times_mean_free_path_along_worst_axis_1e-16_ohm_m2": 16.3}, "ground_state": {"method": "r²SCAN", "program": "dft", "energy_above_hull_meV_per_atom": 20, "magnetic_order": "none"}, "notes_on_the_results": {"notes": ["The plasma frequency is 4.77 eV at 4° from a, 4.42 along b and 4.41 at 4° from the normal to the ab plane, with a root mean square of 4.53. On their own k-mesh, these sums have 0.50 states per eV and atom at the Fermi level.", "The resistivity times λ is 15.0 × 10⁻¹⁶ Ω m² at 2° from a, 15.2 along b and 16.3 at 2° from the normal to the ab plane, with a harmonic mean of 15.5."]}, "run_times": {"this_property": ["r²SCAN single point with band energies, 11 runs (13 atoms, 192 k-points): from 13 s (bands at 97 k-points) to 52 s (bands at 1,646 k-points) on 16 vCPUs (AMD EPYC), summing to 5.3 min.", "BoltzTraP2, band interpolation and Boltzmann transport, 4 runs (13 atoms): from 5 s (7 bands, 97 irreducible k-points) to 16 s (8 bands, 1,646 irreducible k-points) on 4 vCPUs (AMD EPYC), summing to 36 s.", "BoltzTraP2, band interpolation and Boltzmann transport (13 atoms, 8 bands, 4,599 irreducible k-points): 53 s on 32 vCPUs (AMD EPYC).", "Together these used 1.9 vCPU-hours."]}}